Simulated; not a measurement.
{"formula": "Rb2CuTaS4", "space_group": "Fddd", "property": "dielectric response", "method": {"name": "r²SCAN perturbation theory for the field, and r²SCAN+rVV10 finite displacements for the vibrations, at 0 K", "program": "dft", "known_error": "In our tests against measurements, in r²SCAN, electronic permittivities under 5, in transition metals' compounds, were typically 10% off (4 crystals), and static ones under 20 were 4% off (85, mostly measured at room temperature)."}, "notes": ["Our six compounds of Cu had electronic permittivities 15 to 38% too high.", "The indices and the reflectance, at normal incidence, hold well below the gap and above the vibrations, and the polarisability is by Clausius and Mossotti's relation. A single permittivity is a mean over directions, and the single index and the reflectance follow from the mean electronic permittivity. The principal indices are listed lowest first, and the birefringence is their spread.", "Tensors have x along a and y in the plane of a and b, and a Born tensor is that of the atom at its site's listed position, with a row for each direction of the field.", "The listed frequencies are harmonic, at Γ and transverse, with each degenerate set given once. Stability away from Γ wasn't calculated.", "The values leave out spin–orbit coupling.", "The remaining notes are on the crystal's structure and ground state.", "r²SCAN+rVV10 puts Cu's and Ag's filled d levels too high, so such a compound's gap is typically 0.6 to 1.1 eV too narrow, and can close."], "structure": {"origin_choice": 2, "cell": {"a": 5.555, "b": 13.391, "c": 23.633}, "sites": [["Rb", "16g", 0.125, 0.125, 0.4467], ["Cu", "8a", 0.125, 0.125, 0.125], ["Ta", "8b", 0.125, 0.125, 0.625], ["S", "32h", 0.1182, 0.2771, 0.9296]], "relaxed_in": "r²SCAN+rVV10", "starting_structure": "a measured one from the Crystallography Open Database"}, "values": {"static_permittivity": 6.46, "electronic_permittivity": 4.02, "ionic_permittivity": 2.44, "refractive_index": 2.0, "principal_refractive_indices": [1.862, 1.916, 2.217], "birefringence": 0.355, "reflectance_below_the_gap": 0.112, "electronic_polarisability_Å3_per_formula_unit": 26.3, "static_permittivity_tensor": [[7.35, 0, 0], [0, 6.24, 0], [0, 0, 5.8]], "electronic_permittivity_tensor": [[4.92, 0, 0], [0, 3.67, 0], [0, 0, 3.47]], "born_charges_e": [{"site": "Rb", "mean": 1.28, "tensor": [[1.2, -0.04, 0], [0, 1.35, 0], [0, 0, 1.28]]}, {"site": "Cu", "mean": 0.19, "tensor": [[-0.2, 0, 0], [0, 0.38, 0], [0, 0, 0.38]]}, {"site": "Ta", "mean": 2.36, "tensor": [[4.04, 0, 0], [0, 1.73, 0], [0, 0, 1.3]]}, {"site": "S", "mean": -1.27, "tensor": [[-1.56, 0.84, -0.71], [0.4, -1.2, 0.65], [-0.26, 0.54, -1.06]]}], "infrared_active_frequencies_cm-1": [52, 61, 75, 75, 78, 84, 95, 102, 153, 153, 182, 218, 221, 243, 409, 415, 421], "permittivity_that_each_adds": [0.1, 0.15, 0.06, 0.63, 0.36, 0.55, 0.04, 0.02, 0.01, 0.01, 0.0, 0.03, 0.02, 0.08, 0.21, 0.1, 0.07], "other_optical_frequencies_cm-1": [24, 28, 51, 56, 61, 71, 75, 81, 84, 84, 88, 96, 101, 153, 160, 173, 174, 184, 220, 221, 243, 263, 263, 418, 425, 435, 436, 439], "highest_polar_longitudinal_frequency_cm-1": 435}, "ground_state": {"method": "r²SCAN+rVV10", "program": "dft", "energy_above_hull_meV_per_atom": 0, "magnetic_order": "none"}, "notes_on_the_results": {"notes": ["Of the 2.44 that the ions add to the mean permittivity, 0.63 comes from the vibration at 75 cm⁻¹ (kinetic energy 64% Rb and 18% Cu), 0.55 from that at 84 cm⁻¹ (72% Rb) and 0.36 from that at 78 cm⁻¹ (74% Rb and 14% Ta). The lowest vibration that adds 0.1 or more is at 61 cm⁻¹ (91% Rb), and adds 0.15. The polar vibrations' mean frequency, weighted by what each adds and taken over inverse squares, is 87 cm⁻¹. That leaves out those under 61 cm⁻¹, which together add only 0.10.", "The lowest optical vibration's kinetic energy is 32% Ta, 32% Rb, 23% S and 12% Cu, and the highest one's 100% S.", "The structure's symmetry forbids piezoelectricity."]}, "run_times": {"this_property": ["r²SCAN+rVV10 finite-difference Γ-point phonons with their ground state (16 atoms, 40 k-points): 75 s on 16 vCPUs (AMD EPYC).", "r²SCAN DFPT permittivity and Born charges with their ground state (16 atoms, 40 k-points, further k-points of its own for the field's response): 22 s on 16 vCPUs (AMD EPYC).", "Together these used 26 vCPU-minutes."]}}